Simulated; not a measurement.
{"formula": "CoNiSb", "space_group": "P4/nmm", "property": "band gap", "method": {"name": "HSE06, without phonons or spin–orbit coupling", "program": "dft", "known_error": "In our tests HSE06 closed several narrow gaps, of up to 0.3 eV, and an optical one of 0.75 eV. A zero can also be false where the real crystal has a lower symmetry."}, "notes": ["The run keeps the crystal's symmetry, so it could miss a gap that needs orbitals or charges to order.", "The remaining notes are on the crystal's structure and ground state.", "r²SCAN puts the magnetic metals Cr, Fe and Co too low in energy beside many of their compounds, so one that has been made can seem unstable, most of all where that element is among its competing phases.", "A non-collinear magnetic order, of which none was calculated, may be lower.", "r²SCAN can give a metal moments that are too large, or that the real one lacks, and can choose the wrong order."], "caution": "The crystal's structure or ground state is in some doubt; see the notes after the results.", "structure": {"origin_choice": 2, "cell": {"a": 3.968, "c": 5.825}, "sites": [["Ni", "2a", 0.75, 0.25, 0], ["Co", "2c", 0.25, 0.25, 0.2574], ["Sb", "2c", 0.25, 0.25, 0.7099]], "relaxed_in": "r²SCAN", "starting_structure": "a guess, made by putting other elements into a known structure and scaling its cell"}, "values": {"band_gap_eV": 0.0}, "ground_state": {"method": "r²SCAN", "program": "dft", "energy_above_hull_meV_per_atom": 220, "band_gap_eV": 0.0, "band_gap_with_spin_orbit_eV": 0.0, "magnetic_order": "antiferromagnetic"}, "notes_on_the_results": {"notes": ["The remaining notes are on the crystal's structure and ground state.", "The crystal's relaxation moved far from the starting structure.", "Another structure of this formula, one built by analogy with a form of MnCoSb, in space group Fm-3m, lies 30 meV per atom below the crystal.", "In its magnetic order, a distortion strains the crystal by up to 1.3%, which is averaged out in the structure that is given."]}, "run_times": {"this_property": ["HSE06 single point with band energies (12 atoms, 75 k-points, bands at 16 k-points, spin-polarised): 2.8 min on 16 vCPUs (AMD EPYC).", "HSE06 single point (12 atoms, 75 k-points, spin-polarised): 1.9 min on 16 vCPUs (AMD EPYC).", "Together these used 75 vCPU-minutes."]}}